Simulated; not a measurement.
{"formula": "Ca3Mg4Ga4", "space_group": "Immm", "property": "phonon-limited electrical resistivity", "method": {"name": "Harmonic phonons and their coupling to the electrons by linear response in r²SCAN, without spin–orbit coupling, and then the Boltzmann equation, whose result our own script scales to the converged plasma energy", "program": "dft", "known_error": "In our tests it gave 0.35 to 1.6 times the measured resistivities of 37 compounds, and typically 0.85 times."}, "notes": ["Ca and Mg are ordered here on sites with like surroundings, over which a real sample may mix them at random. The resistivity is the ordered model's. Scattering by disorder is left out, and can far outweigh the phonons', so the disordered alloy's may be many times higher.", "The mesh of phonons stands for a supercell 14 Å wide. The electrons' smearing of 0.4 eV, with which the phonons were calculated, can hide a weak charge-density wave. For the sums over the Fermi surface, the phonons and their coupling were interpolated onto a much denser mesh.", "The resistivity that is given without an axis is the inverse of the conductivity's mean over directions, the mean free path is a mean too, and the plasma energy a root mean square.", "In our tests on 20 superconductors, λ in r²SCAN was typically 1.5 times the value inferred from experiment."], "structure": {"cell": {"a": 4.505, "b": 7.638, "c": 15.042}, "sites": [["Ca", "2a", 0, 0, 0], ["Ca", "4j", 0.5, 0, 0.3787], ["Mg", "8l", 0, 0.3059, 0.3276], ["Ga", "4h", 0, 0.1706, 0.5], ["Ga", "4i", 0, 0, 0.2198]], "relaxed_in": "r²SCAN", "starting_structure": "a calculated one from the Alexandria database"}, "values": {"resistivity_300K_microohm_cm": 33, "resistivity_by_axis_300K_microohm_cm": {"a": 31, "b": 31, "c": 40}, "resistivity_rise_300K_percent_per_K": 0.36, "resistivity_77K_microohm_cm": 5.9, "resistivity_of_8nm_wire_along_best_of_three_axes_300K_microohm_cm": 45, "current_weighted_mean_free_path_300K_nm": 5.7, "drude_lifetime_300K_fs": 9.6, "electronic_thermal_conductivity_by_wiedemann_franz_300K_W_per_m_K": 22, "plasma_energy_eV": 3.9, "plasma_energy_by_axis_eV": {"a": 4.2, "b": 4.0, "c": 3.5}, "root_mean_square_fermi_speed_1e6_m_per_s": 0.49, "states_of_both_spins_at_fermi_level_per_eV_per_atom": 0.57, "electron_phonon_coupling_lambda": 0.43, "transport_electron_phonon_coupling": 0.45, "phonon_energy_below_which_half_of_the_transport_coupling_lies_meV": 13, "phonon_energy_below_which_half_of_the_resistivity_at_77K_lies_meV": 11}, "ground_state": {"method": "r²SCAN", "program": "dft", "energy_above_hull_meV_per_atom": 18, "magnetic_order": "none"}, "notes_on_the_results": {"notes": ["In μΩ cm, the resistivity is 1207 times the transport coupling, λ_tr, over the square of the plasma energy in eV, times 0.97 for how fully 300 K excites the phonons, and times 0.98 for the rest: the current favours the states that scatter least, and the bands change within kT of the Fermi level. The rise with temperature and the value at 77 K are by Ziman's formula, which at 77 K lay 10 to 80% above the full Boltzmann equation in our tests.", "The wire is a square one along a, the best of three directions at right angles, whose walls scatter every electron diffusely. Wires in other directions may differ: in our two tests on cubic metals, they gave up to 7% more in NiAl, and about twice as much in ReO₃.", "The mean free path isn't scaled to the converged plasma energy, and its convergence with the mesh for the Fermi surface wasn't checked. With an eighth of the points on the mesh for the Fermi surface, the resistivity comes out within 1%, and changes by up to 2% along single directions, and the wire's differs by 2%. The full mesh's density of states is within 3% of the converged one. The phonons' own mesh wasn't refined. The phonons were calculated directly at none of the wavevectors that would double the primitive cell, so an instability there could be missed."]}, "run_times": {"this_property": ["r²SCAN single point (11 atoms, 45 k-points): 15 s on 4 vCPUs (Intel Xeon).", "r²SCAN single point (11 atoms, 432 k-points): 16 s on 16 vCPUs (Intel Xeon).", "r²SCAN relaxation (11 atoms, 160 k-points, 4 steps): 11 s on 16 vCPUs (Intel Xeon).", "r²SCAN DFPT electron–phonon coupling with its ground state, Boltzmann resistivity and Eliashberg equations (11 atoms, 72 k-points, 9-point q-mesh, 1,944-point fine k- and q-mesh): 36 min on 60 vCPUs (Intel Xeon).", "Together these used 37 vCPU-hours."]}}